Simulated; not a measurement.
{"step": "CH2OH* → CH2* + OH*", "face": "Ru(10-15)", "about": "Part of a network of reactions for the thermal atomic layer deposition of Ru on itself. The slab was cut from the crystal at rev-vdW-DF2's lattice (a = 2.711, c = 4.276 Å), and is 7.2 Å thick, with its lowest 50% of atoms held. It has narrow (0001) terraces, between steps of both close-packed sorts. In rev-vdW-DF2's tests of this slab with Cl, CO and an adatom, a finer k-mesh than the energies' moved an energy of adsorption by up to 0.01 eV (0.6%), a wider cell (where the site was the same) by 0.01 eV (0.6%), and more held layers by 0.13 eV (7.0%), where the percentages are of those energies' mean size.", "method": "Plane-wave PAW DFT in our DFT code. rev-vdW-DF2 made the structures and vibrations, from starts that learned potentials proposed, and r²SCAN+rVV10, optB88-vdW and RPBE are single points on those structures. optB88-vdW is close kin to rev-vdW-DF2, so their agreement shows little, and RPBE has no dispersion, so it binds large fragments too weakly. A star marks what is adsorbed. Each fragment is alone in its cell on a clean face, where a film that grows is crowded and rough. Energies are electronic, with no zero-point energy unless they say so. The slab is Ru80, with its lowest 40 atoms held, in a cell of 1.35 nm² by 22.5 Å, with a dipole correction. Its k-mesh is 2×2 shifted for structures and 3×3 for energies, which are extrapolated from a Gaussian smearing of 0.2 eV. Each energy had a search for lower electronic states. rev-vdW-DF2's also tested for a magnet, and the other methods have spin only where it found one. Wavenumbers are with the slab held still, so by the reduced mass the stretch of a bond to one of its atoms is too low, by up to about half where that atom is much the lighter. Reactants and products are each at their lowest found, and apart, from runs that aren't among those timed here. Atoms count as bonded within 1.22 times the sum of their covalent radii plus 0.1 Å, and hollows of different stacking aren't told apart.", "search": "The learned potential PET-MAD began 18 scans and 40 guesses with the bonds half made, and refined the lowest, which it also tried at 24 other places. Another learned potential climbed from 32 copies of the lowest tops. DFT tried 4 of the lowest paths, and a lower one may exist. Moves between sites and conformers are taken to be faster than the step. One calculator jumped between all these structures, which is the likely cause of any warning on its trajectory's energy.", "known_errors": ["Against 15 barriers of small molecules on Ru, Rh, Ir and NiAl, derived from measurements (three are those of functionals that match molecular beams, one of them RPBE), the mean absolute error was 0.41 eV (46% of the mean size) in rev-vdW-DF2, 0.50 (55%) in r²SCAN+rVV10, 0.35 (39%) in optB88-vdW and 0.16 (18%) in RPBE. On average rev-vdW-DF2 put the 7 from the gas 0.56 eV (77%) too low, the 5 splittings on the surface 0.29 eV (31%) too low and the 3 recombinations 0.28 eV (22%) too high. In rev-vdW-DF2, 29 differences between them of over 0.2 eV (0.87 on average) were 58% off, and 86% had the right sign. So rev-vdW-DF2 missed our pass mark (0.2 eV and 25%, with differences under 50% off and 85% right in sign). RPBE met it. Trends between faces are barely tested. No measured case had a halogen, a precursor or a large ligand, or was on Mo or a silicide.", "A random 162 steps were searched again on PET-MAD alone, about three times as hard and from another seed. In rev-vdW-DF2 its top was over 0.1 eV lower (about 14% of a typical barrier) in 24, and that much higher in 11. Only 10 of the lower ones were converged saddles that lead to the products, and those were at most 0.5 eV lower.", "As a test of the program alone, VASP made r²SCAN+rVV10 single points on the same structures for 1099 steps of smaller fragments without spin. Its barriers differed from our DFT code's by a mean 0.004 eV (0.6% of their mean size), and by at most 0.03."], "outcome": "The top is a saddle that was converged on DFT's forces, with a negative curvature along its mode. DFT relaxations from its two sides gave the structures before and after it. Those could stop at 0.05 eV/Å, so either may be a shelf and no true minimum.", "top_above_the_reactants_eV": {"rev-vdW-DF2": 0.55, "r²SCAN+rVV10": 0.58, "optB88-vdW": 0.51, "RPBE": 0.5, "range": "0.08 eV, 15% of their mean size (0.07 eV without RPBE)"}, "reaction_energy_eV": {"rev-vdW-DF2": -1.03, "r²SCAN+rVV10": -1.16, "optB88-vdW": -0.94, "RPBE": -0.95, "range": "0.22 eV, 22% of their mean size (0.22 eV without RPBE)", "signs": "agree"}, "rates": {"about": "By transition-state theory, at kT/h over the highest in free energy of the top and the two sides, with no tunnelling, diffusion or count of equivalent paths. Where two fragments meet, a constant is per site, and is to be multiplied by both coverages. The adsorbate's atoms vibrate harmonically on a rigid slab, with imaginary modes and those under 50 cm⁻¹ raised to that, which understates the entropy of what is loosely bound.", "°C": [200, 300, 400], "forward": {"rev-vdW-DF2_zero_point_change_to_the_top_eV": -0.1, "rev-vdW-DF2_prefactor_over_the_top_at_300_°C_per_s": "1.7e+13", "log10_rate_constant_per_s": {"rev-vdW-DF2": [8.4, 9.3, 9.9], "r²SCAN+rVV10": [8.0, 9.0, 9.7], "optB88-vdW": [8.8, 9.6, 10.2], "RPBE": [8.9, 9.8, 10.4], "range": [0.9, 0.8, 0.7], "range_without_RPBE": [0.8, 0.6, 0.5]}}, "backward": {"rev-vdW-DF2_zero_point_change_to_the_top_eV": 0.04, "rev-vdW-DF2_prefactor_over_the_top_at_300_°C_per_s": "1.6e+13", "log10_rate_constant_per_s": {"rev-vdW-DF2": [-4.1, -1.0, 1.1], "r²SCAN+rVV10": [-5.8, -2.5, -0.1], "optB88-vdW": [-2.7, 0.1, 2.1], "RPBE": [-2.7, 0.1, 2.1], "range": [3.1, 2.6, 2.2], "range_without_RPBE": [3.1, 2.6, 2.2]}}}, "in_rev-vdW-DF2": {"apart": {"CH2OH*": "C to 1 Ru; O to 1 Ru", "CH2*": "C to 3 Ru; H to 1 Ru", "OH*": "O to 2 Ru"}, "along_the_path": {"before": {"eV_against_the_top_on_the_structures_mesh": -0.56, "parting_C1–O4_Å": 1.47, "bonded": "C to 1 Ru; O to 1 Ru"}, "top": {"eV_against_the_top_on_the_structures_mesh": 0.0, "parting_C1–O4_Å": 2.07, "bonded": "C to 1 Ru; O to 1 Ru"}, "after": {"eV_against_the_top_on_the_structures_mesh": -1.26, "parting_C1–O4_Å": 3.02, "bonded": "C to 2 Ru; O to 2 Ru"}}, "at_the_top": {"bonds_to_the_slab_Å": {"C1–Ru(s)": [1.95], "O4–Ru(s)": [2.0]}, "own_bonds_Å": {"C1–H2": 1.1, "C1–H3": 1.1, "O4–H5": 0.98}, "bader_charge_e": -0.44, "bader_charges_e": {"C1": -0.17, "H2": 0.08, "H3": 0.06, "O4": -0.95, "H5": 0.54}, "work_function_eV": {"clean": 4.87, "with_it": 4.8}, "d_band_centre_of_the_bonded_atoms_when_clean_eV": -1.32, "largest_move_of_a_slab_atom_Å": 0.09, "wavenumbers_cm-1": "336i 82 106 133 451 507 545 594 707 718 934 1274 2973 3074 3550", "structure_Å": "C1 0.00 0.00 1.63; H2 0.62 0.09 2.53; H3 -1.08 -0.07 1.82; O4 0.19 -2.06 1.73; H5 -0.73 -2.37 1.65; Ru(s) 0.74 0.59 -0.07; Ru(s) 1.02 -2.07 -0.09"}}, "run_times": ["a search for a fragment's poses with the learned potential PET-MAD (85 atoms): 248 s on 16 vCPUs (Intel Xeon).", "a search for a step's saddles with the learned potential PET-MAD (85 atoms): 478 s on 16 vCPUs (AMD EPYC).", "rev-vdW-DF2 search for a saddle and its ends in our DFT code, with the learned potential PET-MAD choosing the steps, 2 runs (85 atoms): 645 to 2,219 s each on 16 vCPUs (AMD EPYC, Intel Xeon).", "rev-vdW-DF2 relaxation of a slab in our DFT code (80 atoms): 45 s on 16 vCPUs (AMD EPYC).", "rev-vdW-DF2 single point on a slab in our DFT code, with a search for lower electronic states, 3 runs (80 to 85 atoms): 29 to 407 s each on 16 vCPUs (AMD EPYC).", "r²SCAN+rVV10 single point on a slab in our DFT code, with a search for lower electronic states, 2 runs (80 to 85 atoms): 156 to 373 s each on 16 vCPUs (AMD EPYC).", "optB88-vdW single point on a slab in our DFT code, with a search for lower electronic states, 2 runs (80 to 85 atoms): 54 to 199 s each on 16 vCPUs (AMD EPYC, Intel Xeon).", "RPBE single point on a slab in our DFT code, with a search for lower electronic states, 2 runs (80 to 85 atoms): 37 to 45 s each on 16 vCPUs (AMD EPYC).", "searches for saddles and their ends with a learned potential, and not DFT (85 atoms): 22 s on one shared H100.", "rev-vdW-DF2 force constants of an adsorbate by finite differences in our DFT code (85 atoms): 874 s on 16 vCPUs (AMD EPYC)."]}